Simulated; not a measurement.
{"formula": "CuInSeS", "space_group": "Cc", "property": "surface energy and band edges", "of": {"face": "(1 1 -1)", "terminations": ["Cu, with Se at 0.64 Å beneath it as cut", "Se, with In at 0.86 Å beneath it as cut"]}, "method": {"name": "r²SCAN on a slab, with HSE06 for the band edges that are marked so", "program": "dft", "known_error": "In our tests on ten faces, ionisation energies were on average 0.4 eV off in HSE06 and 0.8 in r²SCAN, and up to 1.1 and 1.7 too low (MgO), and seven faces' affinities 0.3 and 0.4 eV off on average, and up to 0.9 and 1.2; the surface energy is untested."}, "notes": ["The cut breaks 5.6 Cu–Se (2.45 to 2.46 Å), 2.8 Cu–S (2.28 Å) and 2.8 In–Se (2.61 Å) bonds per nm², for the two new faces together.", "The slab's two sides differ, so its energy and stress are their means, and any pair of numbers is in the order of the terminations.", "The slab is bare and stoichiometric. A learned potential (PET-OMat) chose its cut and starting positions, from which r²SCAN relaxed it, with its middle held. A reconstruction may have been missed.", "The remaining notes are on the crystal's structure and ground state.", "r²SCAN puts Cu's and Ag's filled d levels too high, so such a compound's gap is typically 0.6 to 1.1 eV too narrow, and can close."], "caution": "Some of these results are doubtful; see the notes after them.", "values": {"mean_surface_energy_J_per_m2": 0.46, "ionisation_energy_eV": [5.16, 5.13], "electron_affinity_eV": [4.91, 4.88], "ionisation_energy_hse06_eV": [5.78, 5.68], "electron_affinity_hse06_eV": [4.77, 4.67], "mean_tensile_surface_stress_averaged_over_directions_N_per_m": 0.2, "outer_atoms_move_out_from_slab_middle_A": [{"Cu": -0.98}, {"Se": 0.02}]}, "structure": {"cell": {"a": 8.006, "b": 8.007, "c": 6.958, "beta": 125.06}, "sites": [["Cu", "4a", 0, 0.1088, 0], ["In", "4a", 0.0193, 0.3709, 0.4992], ["Se", "4a", 0.3713, 0.1419, 0.2489], ["S", "4a", 0.401, 0.3873, 0.7497]], "relaxed_in": "r²SCAN", "starting_structure": "a calculated one from the Open Quantum Materials Database", "slab": {"atoms": 32, "thickness_A": 20.3, "surface_cell": {"a": 5.66, "b": 6.96, "gamma": 66.0}}}, "ground_state": {"method": "r²SCAN", "program": "dft", "energy_above_hull_meV_per_atom": 2, "magnetic_order": "none"}, "notes_on_the_results": {"notes": ["Relaxing moves Cu atoms by up to 1.1 Å, so the values are of a face that has rearranged, and may no longer end as it was cut."]}, "run_times": {"this_property": ["The learned potential PET-OMat, first guess at the structure, which DFT may not use (8 atoms): 12 s on 4 vCPUs (AMD EPYC).", "The learned potential PET-OMat, screening and relaxations of candidate slabs, 3 runs (at most 128 atoms): from 39 s (1 face) to 4.1 min (14 faces) on 16 vCPUs, summing to 5.5 min.", "r²SCAN relaxation in a fixed cell, 10 runs (16 k-points, cell with vacuum): from 26 s (24 atoms, 4 steps) to 60 s (40 atoms, 5 steps) on 16 vCPUs (AMD EPYC), summing to 6.7 min.", "r²SCAN single point, 13 runs (25 k-points, cell with vacuum): from 23 s (24 atoms) to 41 s (32 atoms) on 16 vCPUs (AMD EPYC), summing to 6.9 min.", "r²SCAN single point, 8 runs: from 19 s (24 atoms, 9 k-points, cell with vacuum) to 33 s (8 atoms, 225 k-points) on 4 vCPUs (AMD EPYC), summing to 3.3 min.", "r²SCAN single point with band energies, 5 runs (25 k-points, cell with vacuum): from 56 s (32 atoms, bands at 29 k-points) to 76 s (40 atoms, bands at 20 k-points) on 16 vCPUs (AMD EPYC), summing to 5.3 min.", "r²SCAN single point with band energies, 2 runs (8 atoms, bands at 1 k-point): 12 s (75 k-points) and 16 s (5×5×5 k-mesh) on 4 vCPUs (AMD EPYC).", "HSE06 single point with band energies (8 atoms, 75 k-points, bands at 1 k-point): 33 s on 16 vCPUs (AMD EPYC).", "HSE06 single point, 5 runs (24 atoms, 9 k-points, cell with vacuum): 65 to 93 s each on 16 vCPUs (AMD EPYC), summing to 6.3 min.", "Together these used 8.6 vCPU-hours.", "These runs were for 5 cuts of its faces together."]}}